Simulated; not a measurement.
{"formula": "GdThAu2", "space_group": "Pmn2_1", "property": "relaxed structure and formation energy", "method": {"name": "r²SCAN", "program": "our DFT code", "known_error": "On alloys and other crystals with few anions or none in our tests, it missed measured formation enthalpies by 0.05 eV per atom and volumes by 1.5% on average. Its competing phases and elements may have used any of our builds. Put on one zero, their energies agreed within 0.13 meV per atom in nine of ten, but about one magnetic run in fifty ended in another state."}, "notes": ["A learned potential took the relaxation's first steps, and DFT finished it. No distortion of lower symmetry was looked for, except any that an order of spins or orbitals brings, so the crystal may be unstable against one.", "The values with spin–orbit coupling rest on a further run, with no atom moved and the spins started along c. All the others leave it out. In our tests on ThN and ThTe, the coupling raised the formation energy by 0.01 eV per atom in our DFT code, but by 0.06 and 0.03 in VASP.", "The hull is built from a list of measured and predicted phases of these elements, in the same method. Most of those were relaxed by a learned potential and then loosely by DFT, which in a few left the potential's cell as it was.", "In our tests the cohesive energies of 22 transition metals missed by 0.4 eV per atom on average, and a compound carries its elements' errors in proportion.", "In our tests the cohesive energies of Th to Cm missed by up to 1 eV per atom.", "The states at the Fermi level are averaged over about 0.1 eV.", "A label such as Au1 counts that element's sites, in the structure's order.", "The formation energy is relative to ferromagnetic hcp Gd, fcc Th and fcc Au.", "Our list of phases has no other structure of this formula, so none was compared.", "Thorium has no stable isotope, so this crystal is radioactive.", "r²SCAN can choose the wrong magnetic order in a metal."], "caution": "Some of these results are doubtful; see the notes after them.", "structure": {"cell": {"a": 4.66, "b": 7.391, "c": 5.903}, "sites": [["Gd", "2a", 0, 0.0671, 0], ["Th", "2a", 0, 0.5741, 0.2096], ["Au", "2a", 0, 0.2008, 0.5051], ["Au", "2a", 0, 0.709, 0.6978]], "relaxed_in": "r²SCAN", "before_relaxation": {"source": "a guess, made by putting other elements into another crystal's structure, and relaxing or resizing it with learned potentials", "space_group": "Pmn2_1", "cell": {"a": 4.713, "b": 7.288, "c": 5.919}, "sites": [["Gd", "2a", 0, 0.069, 0], ["Th", "2a", 0, 0.574, 0.2127], ["Au", "2a", 0, 0.2008, 0.5068], ["Au", "2a", 0, 0.7103, 0.7045]]}}, "values": {"formation_energy_eV_per_atom": -0.77, "energy_above_hull_meV_per_atom": 4, "cohesive_energy_eV_per_atom": 4.97, "band_gap_eV": 0.0, "states_at_fermi_level_per_eV_per_atom": 0.85, "unenhanced_sommerfeld_coefficient_mJ_per_K2_per_mol_of_atoms": 2.01, "density_g_per_cm3": 12.79, "volume_Å3_per_atom": 25.41, "magnetic_order": "antiferromagnetic", "kind_of_order_is_decided_in_this_method": false, "net_moment_μB_per_formula_unit": 0.0, "formation_energy_with_spin_orbit_eV_per_atom": -0.814, "band_gap_with_spin_orbit_eV": 0.0, "states_at_fermi_level_with_spin_orbit_per_eV_per_atom": 0.82, "dimensions_of_bonding": 3, "is_polar": true, "nearest_neighbours_Å": {"Au–Au": 3.03, "Th–Au": 3.05, "Gd–Au": 3.06}, "neighbours": {"Gd": "7 Au at 3.06 to 3.19 Å and 4 Th (1 at 3.85, 2 at 3.92 and 1 at 3.95 Å)", "Th": "7 Au at 3.05 to 3.26 Å, 4 Gd (1 at 3.85, 2 at 3.92 and 1 at 3.95 Å) and 4 Th at 3.92 Å", "Au1": "2 Au at 3.03 Å, 4 Gd (2 at 3.06, 1 at 3.08 and 1 at 3.14 Å) and 3 Th (2 at 3.11 and 1 at 3.26 Å)", "Au2": "2 Au at 3.03 Å, 4 Th (1 at 3.05, 2 at 3.13 and 1 at 3.18 Å) and 3 Gd (2 at 3.09 and 1 at 3.19 Å)"}, "shortest_distances_of_other_pairs_Å": {"Gd–Gd": 3.89}, "lowest_mixture_of_other_formulas": [{"formula": "GdAu", "space_group": "Cmcm", "share_of_atoms": 0.5, "formation_energy_eV_per_atom": -0.883, "structure_is_by_analogy": true}, {"formula": "ThAu", "space_group": "Pnma", "share_of_atoms": 0.5, "formation_energy_eV_per_atom": -0.666, "structure_is_by_analogy": true}], "energy_above_that_mixture_meV_per_atom": 4}, "notes_on_the_results": {"notes": ["The relaxed crystal is itself among the listed phases, one built by analogy with a form of CeGdAu₂.", "The magnetic order is undecided, since the lowest states are too close to rank with confidence."]}, "run_times": {"relaxation_and_ground_state": ["The learned potential PET-OMat, first guess at the structure, which DFT may not use (8 atoms): 7 s on 4 vCPUs (Intel Xeon).", "Our DFT code, r²SCAN single point, 7 runs (8 atoms, spin-polarised): from 31 s (48 k-points) to 62 s (180 k-points, light settings) on 4 vCPUs (Intel Xeon), summing to 5.9 min.", "Our DFT code, r²SCAN single point, 12 runs (spin-polarised): from 22 s (16 atoms, 80 k-points, light settings) to 3.1 min (16 atoms, 252 k-points) on 16 vCPUs (Intel Xeon), summing to 14 min.", "Our DFT code, r²SCAN relaxation (8 atoms, 200 k-points, spin-polarised, 6 steps): 51 s on 16 vCPUs (Intel Xeon).", "Our DFT code, r²SCAN single point with band energies (16 atoms, 252 k-points, bands at 164 k-points, spin-polarised): 4.5 min on 16 vCPUs (Intel Xeon).", "Our DFT code, r²SCAN single point with density of states (16 atoms, 54 k-points, 432-point k-mesh for the density of states, spin-polarised): 1.9 min on 16 vCPUs (Intel Xeon).", "Our DFT code, r²SCAN+SOC single point with density of states (16 atoms, 54 k-points, 432-point k-mesh for the density of states): 6.3 min on 16 vCPUs (Intel Xeon).", "Together these used 7.7 vCPU-hours."]}}